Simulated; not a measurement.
{"formula": "ZrMn6GaSn5", "space_group": "P-6m2", "property": "electric field gradients and quadrupole couplings", "method": {"name": "r²SCAN", "program": "dft", "known_error": "In our tests on 74 crystals, none a known magnet or with a U, 83 quadrupole couplings lay typically 10% from the measured ones, but small ones can be far off, and in four salts with nearly degenerate d orbitals Fe's Mössbauer splittings were mostly 1.6 to 3 times too large."}, "notes": ["The gradients are for atoms at rest. Vzz is the tensor's principal value of largest size. A coupling is the size of eQVzz/h, for the isotope's tabulated quadrupole moment Q (Stone, IAEA, INDC(NDS)-0833, 2021). A site's number counts its element's sites in the structure's order.", "Spin–orbit coupling is left out, which can move the gradients at and beside Sn. In our tests it moved some heavy elements' by next to nothing, and Bi's in Bi₂Se₃ by over half.", "The remaining notes are on the crystal's structure and ground state.", "r²SCAN puts grey tin, the reference for Sn, about 0.1 eV per atom too far below white tin, the metal (against the real difference in Mehl et al., arXiv:2010.07168). So a metal's formation energy can be about 0.1 eV too high for each Sn atom, as our fit to measured intermetallics also finds, with a wide scatter. That changes its energy above the hull only where elemental Sn is a competing phase.", "r²SCAN can give a metal moments that are too large, or that the real one lacks, and can choose the wrong order.", "r²SCAN's large moments on Mn made several metals' volumes over 5% too large in our tests."], "caution": "The crystal's structure or ground state is in some doubt; see the notes after the results.", "values": {"sites": {"Zr": {"Vzz_1e21_V_per_m2": 1.34, "asymmetry": 0.39, "isotope": "91Zr", "quadrupole_coupling_size_MHz": 5.71, "highest_NQR_line_MHz": 1.67}, "Mn": {"Vzz_1e21_V_per_m2": -3.61, "asymmetry": 0.56, "isotope": "55Mn", "quadrupole_coupling_size_MHz": 28.8, "highest_NQR_line_MHz": 8.21}, "Ga": {"Vzz_1e21_V_per_m2": -7.1, "asymmetry": 0.5, "Vzz_axis": "along c", "isotope": "69Ga", "quadrupole_coupling_size_MHz": 29.4, "highest_NQR_line_MHz": 15.3}, "Sn1": {"Vzz_1e21_V_per_m2": -19.7, "asymmetry": 0.16}, "Sn2": {"Vzz_1e21_V_per_m2": -13.0, "asymmetry": 0.01}, "Sn3": {"Vzz_1e21_V_per_m2": -17.9, "asymmetry": 0.24}, "Sn4": {"Vzz_1e21_V_per_m2": 3.02, "asymmetry": 0.08}}}, "structure": {"cell": {"a": 5.506, "c": 8.987}, "sites": [["Zr", "1a", 0, 0, 0], ["Mn", "6n", 0.4966, 0.5034, 0.2395], ["Ga", "1c", "1/3", "2/3", 0], ["Sn", "1d", "1/3", "2/3", 0.5], ["Sn", "1e", "2/3", "1/3", 0], ["Sn", "1f", "2/3", "1/3", 0.5], ["Sn", "2g", 0, 0, 0.3302]], "relaxed_in": "r²SCAN", "starting_structure": "a calculated one from the Materials Project"}, "ground_state": {"method": "r²SCAN", "program": "dft", "energy_above_hull_meV_per_atom": 18, "magnetic_order": "antiferromagnetic"}, "notes_on_the_results": {"notes": ["By Löwdin's projections, Ga's p orbital along the axis of Vzz holds 1.03 electrons, and the two across it 0.85 each on average. These counts move charge from anions to cations, so they compare only between sites with like neighbours, and to about 0.03 electron. In our tests an imbalance of under 0.2 electron followed the gradient poorly.", "At Zr, Mn, Sn1, Sn2, Sn3 and Sn4, a coarser mesh of k-points may change the gradient by up to a quarter, or by 0.04 × 10²¹ V/m² where it is small.", "The gradients are those of the magnetic state, whose order, uneven filling of the orbitals or slight distortion can give a site a gradient or an asymmetry that the structure's symmetry forbids. Where it makes a site's atoms differ, the largest is given. Vzz runs from −3.61 to −3.23 at Mn. An NQR line leaves out the hyperfine field of that order, which would split it.", "The remaining notes are on the crystal's structure and ground state.", "In its magnetic order, a distortion strains the crystal by up to 0.4% and shifts atoms by up to 0.08 Å, which is averaged out in the structure that is given."]}, "run_times": {"this_property": ["r²SCAN single point with electric field gradients, 2 runs (26 atoms, spin-polarised): 2.3 min (135 k-points) and 3.9 min (240 k-points) on 16 vCPUs (AMD EPYC).", "r²SCAN single point (26 atoms, 300 k-points, spin-polarised): 5.9 min on 16 vCPUs (AMD EPYC).", "Together these used 3.2 vCPU-hours."]}}